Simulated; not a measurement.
{"formula": "Ac2RhCl", "space_group": "R-3m", "property": "optical response and colour of a metal", "method": {"name": "r²SCAN+rVV10", "program": "dft", "known_error": "In our tests on 21 metals, its reflectance near 633 nm missed the measured one by 4 percentage points in the median, but by 19 to 28 in copper, TiN and AuAl₂, and in an earlier test by 38 in VN."}, "notes": ["The spectrum is that of independent particles, without local fields or spin–orbit coupling. The free electrons' damping isn't calculated, but taken as 0.1 eV. The transitions between bands are smeared by 0.1 eV, and their lifetimes, which would smooth peaks and dips, are left out.", "A reflectance is a flat surface's at normal incidence, and the colour is that of its mirror reflection in daylight. They and ε are means over polarisations. The film is free-standing and has that mean ε, and the sunlight is AM1.5G. The sphere is far smaller than the wavelength, and a value for a range is a mean over photon energy. The dip is the lowest clear local minimum from 390 to 750 nm, and its place is only rough.", "The lowest plasmon is taken as the first energy at which ε₁ rises through zero with an ε₂ under 2, or under 5 if that zero is sharp. The strongest peak of energy loss can lie far higher. Over 8 eV ε₁ often grazes zero, so the plasmon can be many eV wide, and another zero could have counted. Its energy hasn't been tested against measurement."], "structure": {"cell": {"a": 4.272, "c": 23.72}, "sites": [["Ac", "6c", 0, 0, 0.2649], ["Rh", "3a", 0, 0, 0], ["Cl", "3b", 0, 0, 0.5]], "relaxed_in": "r²SCAN+rVV10", "starting_structure": "a calculated one from the Alexandria database"}, "values": {"unscreened_plasma_energy_of_free_electrons_eV": 2.06, "least_unscreened_plasma_energy_over_polarisations_eV": 0.61, "polarisation_of_plasmon_and_onset": "across c", "lowest_plasmon_eV": 11.78, "interband_onset_eV": null, "reflectance_percent": {"450 nm": 32, "550 nm": 30, "633 nm": 34, "650 nm": 36}, "permittivity_at_633_nm": {"ε1": 3.1, "ε2": 7.6}, "dip_in_reflectance": {"wavelength_nm": 570, "reflectance_percent": 29}, "interband_ε2": {"0.5 eV": 53, "0.75 eV": 23, "1 eV": 19, "1.25 eV": 12, "1.5 eV": 7.5, "2 eV": 7.2, "3 eV": 9.6, "5 eV": 4.9}, "colour_CIELAB": {"L*": 62, "a*": 3, "b*": -3, "C*": 4}, "sunlight_absorbed_by_an_opaque_piece_percent": 56, "daylight_through_a_10_nm_film_percent": 50, "width_of_hyperbolic_range_eV": 0.0, "absorption_of_a_small_sphere_in_water_um2_per_um3": {"400 to 700 nm": 18, "700 to 1350 nm": 8.3}, "mean_interband_ε2_from_800_to_2500_nm": 20}, "ground_state": {"method": "r²SCAN+rVV10", "program": "dft", "energy_above_hull_meV_per_atom": 0, "magnetic_order": "none"}, "notes_on_the_results": {"notes": ["The free electrons' plasma energy is 2.06 eV (2.5 across c and 0.6 along c). The plasmon is given for light polarised across c, where the crystal conducts best. That polarisation's ε₁ first rises through zero at 0.25 eV, but with an ε₂ of 98 that is too damped to count as a plasmon. The lowest zero that is sharp, or has little loss, is the plasmon at 11.78 eV.", "Up to 8 eV, the mean ε₂ of the transitions between bands has local peaks of 9.7 at 3.0 eV and 11 at 4.1 eV. For light polarised across c, the ε₂ of the transitions between bands is already over 1 at 0.3 eV, the lowest energy that is looked at, so no onset is given. A clear window, in which it stays under 1 just above the plasmon, is looked for only where the plasmon lies under 5 eV.", "At 633 nm, depending on the polarisation, it reflects 32% across c and 39% along c, a contrast of 7 points.", "Between 0.5 and 5 eV, a small sphere of it in water absorbs with its most prominent peak at 4.84 eV, where its cross-section for each volume is 85 μm² per μm³ and ε is −1.4 + 4.5i. The sphere's plasmon needs ε₁ near −3.5 and a small ε₂.", "From 0.44 eV to 1.92 eV, ε₁ is negative for one polarisation and positive for another, and that is the widest of several such stretches. But to count as hyperbolic it has to be larger in size than ε₂ in both, and no such range is 0.05 eV wide. Within that stretch it comes nearest at 1.40 eV, where ε is −8.6 + 12i across c and 15 + 2.6i along c."]}, "run_times": {"this_property": ["r²SCAN+rVV10 single point with independent-particle optics (4 atoms, 500 k-points, 64 empty bands, k·p interpolation between the k-points): 77 min on 4 vCPUs (Intel Xeon)."]}}